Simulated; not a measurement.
{"formula": "HgCr2S4", "space_group": "Fd-3m", "property": "relaxed structure and ground state", "method": {"name": "PBEsol", "program": "VASP 6.6.1", "in_general": "The crystal is relaxed with density functional theory in VASP, a plane-wave PAW code, using PBEsol, a GGA functional, with spin. DFT starts from a learned potential's guess (PET-MAD or PET-OMat) where that lies near the starting structure, and from the starting structure too where the guess goes far. A few collinear magnetic orders are tried wherever a moment survives, and the relaxation keeps the starting symmetry unless such an order lowers it. All this is at 0 K, for perfectly ordered crystals, without zero-point energy, spin–orbit coupling, a Hubbard U or long-range dispersion forces. VASP gives the energies, forces and stresses, and our own optimiser moves the atoms and the cell, with the stress corrected for the finite cutoff.", "caveats": ["The ground state's runs didn't search the filling of the open d or f shell, so a state of lower energy, perhaps with a gap, may have been missed."]}, "caution": "Some of these results are doubtful; see the notes after them.", "values": {"volume_Å3_per_atom": 18.75, "density_g_per_cm3": 5.47, "formation_energy_eV_per_atom": -0.583, "band_gap_eV": 0.0, "magnetic_order": "ferromagnetic", "net_spin_moment_μB_per_formula_unit": 5.99, "largest_atomic_spin_moment_μB": 2.64}, "structure": {"origin_choice": 2, "cell": {"a": 10.165}, "sites": [["Hg", "8a", 0.125, 0.125, 0.125], ["Cr", "16d", 0.5, 0.5, 0.5], ["S", "32e", 0.2666, 0.2666, 0.2666]], "relaxed_in": "PBEsol", "starting_structure": "a calculated one from the Materials Project", "before_relaxation": {"space_group": "Fd-3m", "origin_choice": 2, "cell": {"a": 10.3}, "sites": [["Hg", "8a", 0.125, 0.125, 0.125], ["Cr", "16d", 0.5, 0.5, 0.5], ["S", "32e", 0.2659, 0.2659, 0.2659]]}}, "notes_on_the_results": {"notes": ["Relaxed HgCr₂S₄: space group Fd-3m, 14 atoms in the primitive cell, 18.75 Å³ per atom, 5.47 g/cm³", "Neighbours: Hg has 4 S at 2.49 Å [HgS₄ tetrahedron]. Cr has 6 S at 2.38 Å [CrS₆ octahedron, angles 82 to 98°]. S has 3 Cr at 2.38 Å and 1 Hg at 2.49 Å. The shortest Cr–Cr distance is 3.59 Å.", "Formation energy: −0.583 eV per atom, from solid Hg (space group R-3m), bcc Cr (space group Im-3m) and orthorhombic S₈ (space group Fddd).", "Magnetism: undecided, since the lowest states are too close to rank with confidence. One has opposed spins and no net moment, and the results here are for another, which is ferromagnetic, with a net moment of 5.99 μB per formula unit (μ₀M = 0.532 T). The moments within atomic spheres, whose radii are about 0.4 of each atom's shortest bond and so grow with it, are Cr 2.64, S −0.04 μB.", "This is the lowest state found from seven collinear starts. On the structure relaxed from parallel spins, rougher runs with fewer k-points give the states these energies in meV per Cr, by the share of Cr–Cr pairs that are opposed: parallel, 0; 1/3 at 3.59 Å and 2/3 at 7.19 Å, +2.2; half at 3.59 Å and 2/3 at 7.19 Å, +16.5; 2/3 at 3.59 Å and 2/3 at 7.19 Å, +31. With each relaxed and with the full k-points, the best other state lies within 0.1 meV per Cr of it. The gap depends on the order: in PBEsol and on the same k-points, the other state, with opposed spins and no net moment, has a gap of 0.55 eV. The list leaves out further states, from +34 up.", "Band gap (PBEsol): none, as the valence and conduction bands overlap, by at least 0.29 eV. The density of states at the Fermi level, averaged over about 0.1 eV, is 0.06 per eV per atom. Its spin polarisation is 69%, in favour of the majority spin. It only just counts as a half-metal: the majority spin has a gap of 0.79 eV, with the Fermi level 0.09 eV above the gap's lower edge. But the average reaches an edge of that gap, so the polarisation isn't a half-metal's 100% in the other spin, and the crystal may only be near one."]}, "run_times": {"this_calculation": ["VASP, PBEsol single point, 7 runs (14 atoms): from 42 s (5×5×5 k-mesh, light settings) to 2.1 min (6×6×6 k-mesh, spin-polarised) on 16 vCPUs, summing to 10 min.", "VASP, PBEsol single point, 4 runs (28 atoms, spin-polarised): from 3.0 min (64 k-points, light settings) to 8.5 min (108 k-points) on 32 vCPUs, summing to 22 min.", "The learned potential PET-OMat, finite-difference Hessian to precondition DFT's relaxation, 2 runs: 9 s (14 atoms) and 10 s (28 atoms) on 4 vCPUs (AMD EPYC).", "VASP, PBEsol relaxation (14 atoms, 4×4×4 k-mesh, spin-polarised, 3 steps): 4.7 min on 16 vCPUs (AMD EPYC).", "VASP, PBEsol relaxation (28 atoms, 36 k-points, spin-polarised, 4 steps): 18 min on 32 vCPUs (AMD EPYC).", "VASP, PBEsol single point with band energies (14 atoms, 6×6×6 k-mesh, bands at 92 k-points, spin-polarised): 18 min on 16 vCPUs (Intel Xeon).", "Together these used 30 vCPU-hours."]}}